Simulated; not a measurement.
{"formula": "C8H6FNO", "space_group": "P2_1", "property": "refractive index and optical absorption", "method": {"name": "r²SCAN+rVV10 by independent particles, moved to HSE06's gap, without excitons, local fields, phonons or spin–orbit coupling", "program": "dft", "known_error": "In our tests on three crystals of molecules or rare-gas atoms the refractive index was 6 to 9% too high, partly because their relaxed cells are denser than the measured ones."}, "notes": ["Local fields, which are strong in a molecule or a molecular ion, would lower the index most along its bonds, and can halve the birefringence, though they hardly changed a carbonate's.", "The onsets rest on HSE06's gap, which is too narrow in such crystals, and leave out excitons, which lower a real edge and so take back much of that error, or reverse it. In our two tests, that gap lay 0.3 and 0.4 eV above the measured edge of absorption.", "Coordinates of k are in the reciprocal axes of the conventional cell.", "The remaining notes are on the crystal's structure and ground state.", "In a crystal of molecules, the gap in r²SCAN+rVV10 was typically 35 to 45% narrower than by G₀W₀ in our tests."], "values": {"refractive_index_at_long_wavelengths": 1.75, "electronic_permittivity": 3.08, "refractive_index_at_589_nm": 1.8, "refractive_index_at_589_nm_by_polarisation": {"at 42° from a": 1.56, "along b": 1.9, "at 37° from c": 1.92}, "birefringence_at_long_wavelengths": 0.325, "birefringence_at_589_nm": 0.363, "abbe_number": 21, "onset_of_direct_absorption_at_1_per_μm_eV": 4.34, "onset_above_band_gap_eV": 0.29, "onset_of_direct_absorption_at_10_per_μm_eV": 4.58, "direct_absorption_at_589_nm_per_μm": 0, "efficiency_of_an_ideal_solar_cell_0.5_μm_thick_by_direct_absorption_percent": 0.0}, "structure": {"cell": {"a": 4.287, "b": 7.026, "c": 10.886, "beta": 95.49}, "sites": [["C", "2a", 0.0139, 0, 0.329], ["C", "2a", 0.0714, 0.7978, 0.7844], ["C", "2a", 0.1189, 0.6791, 0.6847], ["C", "2a", 0.1115, 0.2367, 0.1251], ["C", "2a", 0.2029, 0.9394, 0.2393], ["C", "2a", 0.2409, 0.9806, 0.7672], ["C", "2a", 0.2456, 0.0573, 0.1407], ["C", "2a", 0.3989, 0.9461, 0.6499], ["H", "2a", 0.0258, 0.4102, 0.593], ["H", "2a", 0.0819, 0.1019, 0.752], ["H", "2a", 0.1533, 0.3229, 0.0457], ["H", "2a", 0.3224, 0.8037, 0.2484], ["H", "2a", 0.3898, 0.7074, 0.5313], ["H", "2a", 0.4137, 1.0179, 0.8434], ["O", "2a", 0.4262, 0.5563, 0.3985], ["N", "2a", 0.3127, 0.7708, 0.6073], ["F", "2a", 0.433, 0.9946, 0.0554]], "relaxed_in": "r²SCAN+rVV10", "starting_structure": "a measured one from the Crystallography Open Database"}, "ground_state": {"method": "r²SCAN+rVV10", "program": "dft", "energy_above_hull_meV_per_atom": 248, "magnetic_order": "none"}, "notes_on_the_results": {"notes": ["Every transition is moved up by 0.82 eV, which makes the least direct gap 4.25 eV, as in HSE06. The band gap in HSE06 is 4.05 eV, and without phonons nothing is absorbed between the two.", "The transition across r²SCAN+rVV10's least direct gap, at the zone-boundary point k = (0.5, 0, −0.5), is weak: its Kane energy 2|p|²/m is 0.03 eV, as a mean over polarisations. The first transition at that point whose mean Kane energy is 1 eV or more lies 0.36 eV higher.", "Some polarisation reaches 1 per μm at 4.31 eV, and at 4.45 eV all of them do, a spread of 0.14 eV. The first polarisation lies at 17° from c and the last at 33° from a, 80° apart.", "Up to 11 eV, the mean ε₂, smoothed by 0.1 eV, has 6 peaks, of which the lowest in energy and the most prominent are 3.8 at 4.9 eV, 3.9 at 5.6 eV, 3.5 at 6.3 eV and 2.4 at 7.2 eV.", "The remaining notes are on the crystal's structure and ground state.", "Its volume ends 6% smaller than in the measured structure from which it began. The calculation leaves out thermal and zero-point expansion."]}, "run_times": {"this_property": ["HSE06 single point with band energies (34 atoms, 20 k-points, bands at 6 k-points): 16 s on 16 vCPUs (AMD EPYC).", "r²SCAN+rVV10 single point with independent-particle optics (34 atoms, 48 k-points, 137 bands, k·p interpolation between the k-points): 23 s on 16 vCPUs (AMD EPYC).", "r²SCAN+rVV10 single point with independent-particle optics (34 atoms, 48 k-points, 1 k-point for the optics, 48 empty bands): 20 s on 16 vCPUs (Intel Xeon).", "Together these used 16 vCPU-minutes."]}}